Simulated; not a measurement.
{"material": "amorphous Hf₀.₇Si₀.₃O₁.₇₁N₀.₁₉ on 4H-SiC", "family": "amorphous insulators on GaN and silicon carbide", "design": {"channel": "4H-SiC", "host": "Hf", "guest": "Si", "share": 0.3, "nitrogen": 0.1}, "what": "one cell of amorphous Hf₀.₇Si₀.₃O₁.₇₁N₀.₁₉", "formula": "Hf25N6O63Si11", "method": "Quenched from the melt with the learned potential PET-MAD, which also gave the vibrations, and relaxed with its cell in r²SCAN (our DFT code). The gap with vibrations is from one snapshot, so its difference from the gap at rest is noisy. A gap is at Γ. It passes over one filled level for every 20 anions, and up to as many empty ones that are spread over fewer than ten atoms. The optical permittivity is from r²SCAN in VASP.", "check_against_measurements": {"summary": "Barriers for holes were compared with 18 photoemission values from three groups, mostly of simple oxides on GaN. A change of insulator within one group's values was 0.63 eV off, against 1.03 eV for predicting no change, but among the metal oxides alone it was hardly better than predicting no change. Barriers for electrons failed the same check (1.6 eV off, no better than no change), and oxynitrides, the interface's own dipole and the other properties are unchecked.", "properties": {"barrier for holes": {"bar": "missed, with an error in a change of 0.63 eV, where 0.5 was allowed and predicting no change gives 1.03", "least_change_taken_as_resolved": "0.65 eV"}}, "failed": {"barrier for electrons": "an error in a change of 1.63 eV, against a bar of 0.50 and 1.60 for predicting no change"}}, "known_limit": "Against 12 measured cases on GaN and SiC, ten of this method's conduction edges were within about 0.8 eV, as often high as low. MgO's was about 3 eV too low, and that of an oxide of Al and Ti 1.5 eV too high. So a change in the barrier for electrons between insulators was no better than predicting none.", "caveats": ["By our own rule, a cell is partly crystallised if its cations' strongest Bragg peak is over half a perfect crystal's. Glassy ones have 0.15 to 0.4 of it, and some lie between.", "The hybrid's gaps of these glasses can miss those of real films by about 2 eV either way. Silica's is 9.9 eV against a measured 8.9 (Afanas'ev and Stesmans, 2000), and MgO's barriers on GaN are 2.3 eV for holes and 0.1 for electrons, against a measured 1.2 and 2.8 (Supardan and colleagues, 2019)."], "quench_ps": 13.8, "partly_crystallised": false, "density_g_cm3": 6.82, "optical_permittivity_zz": 3.525, "gap_ev": {"r2scan": 4.19, "hse06": 5.174, "dielectric_dependent_pbe0": 6.226, "dielectric_dependent_pbe0_with_vibrations": 6.021}, "cations": {"Hf": {"anions_around": 6.04, "median_bond_angstrom": 2.113}, "Si": {"anions_around": 4.0, "median_bond_angstrom": 1.641}}, "largest_force_left_ev_angstrom": 0.039, "structure_from_learned_potential": {"lattice_angstrom": [[11.33, 0.0, 0.0], [0.0, 11.33, 0.0], [0.0, 0.0, 11.33]], "sites_fractional": [["O", 0.1024, 0.5815, 0.6701], ["O", 0.0572, 0.0289, 0.1712], ["O", 0.6989, 0.0925, 0.449], ["O", 0.9371, 0.9077, 0.3185], ["O", 0.6115, 0.3695, 0.0456], ["O", 0.8385, 0.3747, 0.5192], ["Si", 0.6889, 0.3784, 0.9212], ["Si", 0.3441, 0.7825, 0.8757], ["Hf", 0.928, 0.7933, 0.1583], ["O", 0.4559, 0.5371, 0.0705], ["Hf", 0.5557, 0.5955, 0.7843], ["O", 0.1083, 0.0693, 0.3978], ["N", 0.7344, 0.2385, 0.9129], ["Si", 0.5607, 0.1173, 0.4672], ["Si", 0.1322, 0.3166, 0.8275], ["O", 0.3262, 0.825, 0.015], ["Hf", 0.4571, 0.8965, 0.6189], ["O", 0.072, 0.3632, 0.5415], ["O", 0.689, 0.0163, 0.8759], ["O", 0.9546, 0.3721, 0.2691], ["Hf", 0.8672, 0.4906, 0.3615], ["Hf", 0.8574, 0.6211, 0.8924], ["Hf", 0.9358, 0.769, 0.4394], ["O", 0.8919, 0.1979, 0.1024], ["N", 0.2819, 0.2085, 0.4488], ["O", 0.1327, 0.9803, 0.9536], ["Hf", 0.467, 0.7132, 0.1168], ["O", 0.4538, 0.3771, 0.2711], ["O", 0.5837, 0.8475, 0.0631], ["N", 0.3293, 0.0497, 0.1601], ["Hf", 0.981, 0.0803, 0.9961], ["O", 0.4881, 0.0714, 0.3479], ["O", 0.2413, 0.6932, 0.8364], ["O", 0.3572, 0.8898, 0.7776], ["Si", 0.8724, 0.2608, 0.2329], ["O", 0.1134, 0.2035, 0.9203], ["Hf", 0.9522, 0.4573, 0.6439], ["N", 0.9121, 0.0723, 0.8319], ["O", 0.0069, 0.3676, 0.7838], ["Hf", 0.7548, 0.7557, 0.6669], ["O", 0.133, 0.5606, 0.3105], ["O", 0.5646, 0.6329, 0.2474], ["O", 0.9601, 0.119, 0.5764], ["Si", 0.1105, 0.6812, 0.7791], ["Hf", 0.3128, 0.442, 0.0226], ["Hf", 0.295, 0.0565, 0.353], ["Hf", 0.1406, 0.5696, 0.4848], ["O", 0.144, 0.0312, 0.6721], ["O", 0.3083, 0.6785, 0.2235], ["O", 0.2849, 0.449, 0.5301], ["Si", 0.0033, 0.0394, 0.3061], ["O", 0.5429, 0.258, 0.4871], ["Hf", 0.7343, 0.8652, 0.9481], ["Si", 0.7691, 0.1262, 0.8216], ["O", 0.7611, 0.7199, 0.48], ["O", 0.9093, 0.1503, 0.3252], ["O", 0.3002, 0.6632, 0.5123], ["O", 0.1052, 0.7447, 0.4577], ["N", 0.7306, 0.3069, 0.2306], ["O", 0.1871, 0.5289, 0.0931], ["O", 0.3569, 0.1175, 0.921], ["O", 0.8504, 0.8316, 0.8068], ["Hf", 0.5295, 0.9878, 0.1818], ["Hf", 0.8121, 0.1947, 0.5316], ["O", 0.6922, 0.0403, 0.1738], ["O", 0.4606, 0.702, 0.9004], ["O", 0.5993, 0.4345, 0.8252], ["O", 0.2275, 0.4102, 0.8744], ["O", 0.8507, 0.5912, 0.7121], ["O", 0.4019, 0.5712, 0.7024], ["Hf", 0.9784, 0.9545, 0.7045], ["Si", 0.3762, 0.5539, 0.5674], ["O", 0.4918, 0.7756, 0.4792], ["O", 0.797, 0.4694, 0.9444], ["O", 0.9559, 0.5747, 0.491], ["O", 0.0747, 0.8105, 0.734], ["O", 0.4543, 0.8408, 0.2537], ["O", 0.8779, 0.9336, 0.0441], ["Si", 0.1725, 0.6314, 0.1909], ["O", 0.7441, 0.1681, 0.6861], ["O", 0.6957, 0.504, 0.3573], ["Hf", 0.2172, 0.0768, 0.8277], ["O", 0.5078, 0.0536, 0.5833], ["Hf", 0.6087, 0.6433, 0.4401], ["O", 0.6104, 0.8506, 0.682], ["O", 0.5163, 0.1448, 0.0811], ["O", 0.8219, 0.7159, 0.0416], ["O", 0.6275, 0.6219, 0.6264], ["O", 0.4835, 0.5149, 0.4807], ["Hf", 0.3312, 0.787, 0.3787], ["Hf", 0.1315, 0.1938, 0.5547], ["Si", 0.373, 0.1526, 0.0592], ["Hf", 0.2024, 0.9125, 0.1157], ["O", 0.1992, 0.238, 0.7236], ["Hf", 0.4019, 0.3396, 0.4317], ["O", 0.8843, 0.8688, 0.5804], ["O", 0.2205, 0.8959, 0.2916], ["O", 0.3294, 0.9337, 0.4823], ["O", 0.0285, 0.6313, 0.884], ["O", 0.6892, 0.6984, 0.8518], ["Hf", 0.5928, 0.4495, 0.2072], ["O", 0.322, 0.283, 0.0831], ["Hf", 0.6907, 0.1964, 0.0891], ["N", 0.0965, 0.7515, 0.1389], ["O", 0.8916, 0.6682, 0.2872]]}, "structure_after_r2scan": {"lattice_angstrom": [[11.757, 0.111, 0.334], [0.111, 11.13, 0.129], [0.334, 0.129, 10.922]], "sites_fractional": [["O", 0.0902, 0.5781, 0.681], ["O", 0.0681, 0.032, 0.1669], ["O", 0.6953, 0.0795, 0.4531], ["O", 0.9556, 0.9046, 0.3241], ["O", 0.6148, 0.3747, 0.0554], ["O", 0.8412, 0.3744, 0.524], ["Si", 0.7013, 0.393, 0.9305], ["Si", 0.3251, 0.7968, 0.8513], ["Hf", 0.9467, 0.795, 0.1584], ["O", 0.4489, 0.59, 0.9827], ["Hf", 0.5497, 0.6043, 0.8153], ["O", 0.1139, 0.0799, 0.3918], ["N", 0.7503, 0.2545, 0.9103], ["Si", 0.561, 0.1094, 0.4685], ["Si", 0.1178, 0.3148, 0.8244], ["O", 0.3315, 0.821, 0.9983], ["Hf", 0.4607, 0.8833, 0.6236], ["O", 0.0731, 0.3741, 0.5377], ["O", 0.7002, 0.0367, 0.901], ["O", 0.9256, 0.3747, 0.2575], ["Hf", 0.8677, 0.4994, 0.3686], ["Hf", 0.8498, 0.6387, 0.9047], ["Hf", 0.9529, 0.7577, 0.4483], ["O", 0.8884, 0.1919, 0.0961], ["N", 0.2809, 0.2064, 0.4514], ["O", 0.1401, 0.9764, 0.948], ["Hf", 0.4631, 0.7056, 0.1286], ["O", 0.4513, 0.3717, 0.2779], ["O", 0.5659, 0.8399, 0.0571], ["N", 0.3347, 0.0622, 0.1517], ["Hf", 0.9899, 0.0804, 0.993], ["O", 0.4927, 0.068, 0.3453], ["O", 0.2324, 0.6921, 0.8343], ["O", 0.3132, 0.9189, 0.7644], ["Si", 0.8605, 0.2519, 0.229], ["O", 0.1133, 0.2041, 0.926], ["Hf", 0.9393, 0.4572, 0.6512], ["N", 0.9164, 0.0783, 0.8299], ["O", 0.9921, 0.3526, 0.7839], ["Hf", 0.7504, 0.7636, 0.6736], ["O", 0.1422, 0.5417, 0.3128], ["O", 0.5601, 0.6052, 0.2284], ["O", 0.9527, 0.1171, 0.566], ["Si", 0.1019, 0.6813, 0.7864], ["Hf", 0.3183, 0.4662, 0.9554], ["Hf", 0.3006, 0.0547, 0.3537], ["Hf", 0.1492, 0.5475, 0.4967], ["O", 0.1314, 0.0398, 0.6636], ["O", 0.3113, 0.6699, 0.2375], ["O", 0.2876, 0.4342, 0.5564], ["Si", 0.0136, 0.0397, 0.3075], ["O", 0.546, 0.2541, 0.4849], ["Hf", 0.7324, 0.8787, 0.9837], ["Si", 0.7807, 0.1357, 0.8226], ["O", 0.7692, 0.7038, 0.4843], ["O", 0.9118, 0.1459, 0.3259], ["O", 0.299, 0.6499, 0.5502], ["O", 0.124, 0.7355, 0.4538], ["N", 0.7187, 0.27, 0.2403], ["O", 0.2207, 0.5349, 0.0817], ["O", 0.3573, 0.1193, 0.9048], ["O", 0.839, 0.8332, 0.8207], ["Hf", 0.5157, 0.9831, 0.1748], ["Hf", 0.8081, 0.1886, 0.5188], ["O", 0.6851, 0.0054, 0.143], ["O", 0.4457, 0.7573, 0.7814], ["O", 0.6259, 0.4466, 0.8249], ["O", 0.19, 0.4255, 0.8613], ["O", 0.8457, 0.595, 0.7218], ["O", 0.4008, 0.5203, 0.747], ["Hf", 0.9769, 0.9598, 0.6995], ["Si", 0.3736, 0.5355, 0.6045], ["O", 0.4858, 0.7629, 0.48], ["O", 0.7981, 0.4834, 0.9693], ["O", 0.9667, 0.573, 0.4958], ["O", 0.0698, 0.8125, 0.7341], ["O", 0.4383, 0.8415, 0.2584], ["O", 0.8931, 0.9354, 0.0515], ["Si", 0.1858, 0.6233, 0.1928], ["O", 0.7458, 0.1637, 0.6839], ["O", 0.7009, 0.5008, 0.3637], ["Hf", 0.2246, 0.0752, 0.8143], ["O", 0.4927, 0.0516, 0.5867], ["Hf", 0.6105, 0.6357, 0.4646], ["O", 0.6237, 0.8721, 0.6556], ["O", 0.5203, 0.1459, 0.0651], ["O", 0.8174, 0.7272, 0.0644], ["O", 0.6203, 0.6303, 0.6442], ["O", 0.4835, 0.5064, 0.5087], ["Hf", 0.3108, 0.7794, 0.4004], ["Hf", 0.1246, 0.1956, 0.5494], ["Si", 0.383, 0.167, 0.0392], ["Hf", 0.212, 0.9142, 0.1119], ["O", 0.1941, 0.2423, 0.7164], ["Hf", 0.4022, 0.3319, 0.4457], ["O", 0.8884, 0.8622, 0.5821], ["O", 0.2226, 0.8997, 0.2952], ["O", 0.3292, 0.929, 0.4911], ["O", 0.0168, 0.6421, 0.9013], ["O", 0.6766, 0.7079, 0.8702], ["Hf", 0.6042, 0.4216, 0.2306], ["O", 0.3545, 0.3108, 0.0336], ["Hf", 0.6893, 0.1798, 0.0754], ["N", 0.1129, 0.7504, 0.1431], ["O", 0.9073, 0.6682, 0.2906]]}, "run_times": ["r²SCAN and HSE06 on the channel's crystal in our DFT code (8 atoms): 8 s on 16 vCPUs (Intel Xeon).", "melt, quench and vibrations of the glass with PET-MAD, 6 runs (105 atoms): 1,782 to 2,301 s each on 4 vCPUs (AMD EPYC).", "r²SCAN relaxation of the glass in our DFT code, 6 runs (105 atoms): 285 to 646 s each on 16 vCPUs (Intel Xeon).", "levels of the glass in our DFT code, once with HSE06 and twice with dielectric-dependent PBE0, 6 runs (105 atoms): 601 to 1,326 s each on 16 vCPUs (Intel Xeon).", "melt and quench of the insulator on the channel with PET-MAD, 10 runs (278 atoms): 1,133 to 2,535 s each on 16 vCPUs (AMD EPYC).", "r²SCAN relaxation of the stack in our DFT code, 10 runs (374 atoms): 211 to 961 s each on 16 vCPUs (Intel Xeon)."]}